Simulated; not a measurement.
{"series": "Pairs of Te on a site of Sb with a defect on a site of Ga in zinc-blende GaSb, at the charge 0", "what_changes": "the partner", "about": "These values are gathered from the members' own records, and the series may have further members that aren't given here. A pair of members is compared in the methods that have both. The methods disagree on it if two put it in opposite orders, each by more than any stated margin, and it's otherwise too close to tell if one is within that margin. Signs are counted likewise. A percentage is null where the mean size is within the margin. Agreement between methods doesn't show that they're right.", "quantities": [{"quantity": "the relaxation volume, in Å³", "methods_and_checks": ["Plane-wave PAW DFT, from supercells' stresses, with each method on its own lattice. Against measurements, and as a share of their mean size, HSE06 missed the volumes of 12 dopants in Si, Ge, GaAs and diamond by 20% on average, the pressure shifts of 16 levels in Si, Ge, GaAs and InP by 19%, and the traceless dipoles of 6 defects in Si and diamond by 26%, with every clear sign right. Most of those levels' shifts are largely the band's own. No other host was checked, and so no oxide or nitride."], "members": [{"member": "Be on a site of Ga", "HSE06": -12.5, "DD-r²SCAN": -11.3, "r²SCAN": -11.5}, {"member": "Zn on a site of Ga", "HSE06": 1.8, "DD-r²SCAN": 1.4, "r²SCAN": 1.2}, {"member": "a vacancy of Ga", "HSE06": -17.4, "DD-r²SCAN": -16.9, "r²SCAN": -17.9}], "agreement": {"margin": 0.7, "all methods": {"on_each_member's_sign": {"agree": 3, "disagree": 0}, "on_each_pair's_order": {"agree": 3, "disagree": 0}}, "DD-r²SCAN against HSE06": {"on_each_member's_sign": {"agree": 3, "disagree": 0}, "on_each_pair's_order": {"agree": 3, "disagree": 0}, "mean_difference": 0.433, "mean_absolute_difference_as_percent_of_the_mean_size": 6.6, "mean_absolute_difference_in_changes_between_members_as_percent_of_their_mean_size": 8.3}, "r²SCAN against HSE06": {"on_each_member's_sign": {"agree": 3, "disagree": 0}, "on_each_pair's_order": {"agree": 3, "disagree": 0}, "mean_difference": -0.0333, "mean_absolute_difference_as_percent_of_the_mean_size": 6.6, "mean_absolute_difference_in_changes_between_members_as_percent_of_their_mean_size": 8.3}}}]}